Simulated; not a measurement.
{"formula": "V4O3F9", "space_group": "P1", "property": "band gap and magnetic moments under pressure", "method": {"name": "r²SCAN+U (U = 1 eV on V), from cells of slightly less and more volume with the shape and atoms relaxed, at 0 K", "program": "dft", "known_error": "In our tests of r²SCAN on nine mostly stiff crystals without moments, the gap's dE/d ln V was on average 1.0 eV from the measured one and its dE/dP 7 meV per GPa, though a soft crystal's error per GPa can be many times that, and those tests say nothing of a magnet's slopes."}, "notes": ["The remaining notes are on the crystal's structure and ground state.", "In our tests on five chlorides and bromides, the gap in r²SCAN with a U was up to 1.5 eV too narrow. We have tested no fluoride, whose gap may be several eV too narrow.", "r²SCAN+U can choose the wrong magnetic order, or give one to a crystal that really has none."], "caution": "Some of these results are doubtful; see the notes after them.", "values": {"gap_slope_with_pressure_meV_per_GPa": -41.5, "gap_slope_with_log_volume_eV": 0.92, "least_direct_gap_slope_with_log_volume_eV": 1.46, "log_moment_slope_with_log_volume": 0.03, "hydrostatic_bulk_modulus_GPa": 22.1}, "structure": {"cell": {"a": 5.168, "b": 5.282, "c": 8.854, "alpha": 74.16, "beta": 90.03, "gamma": 61.13}, "sites": [["V", "1a", 0, 0, 0], ["V", "1a", 0.2292, 0.4534, 0.748], ["V", "1a", 0.4824, 0.9823, 0.5044], ["V", "1a", 0.7366, 0.5056, 0.2629], ["O", "1a", 0.1441, 0.2164, 0.9248], ["O", "1a", 0.2711, 0.2501, 0.6298], ["O", "1a", 0.6928, 0.7151, 0.3772], ["F", "1a", 0.1657, 0.2303, 0.3263], ["F", "1a", 0.1883, 0.7216, 0.8801], ["F", "1a", 0.2972, 0.7485, 0.5872], ["F", "1a", 0.3136, 0.7106, 0.1774], ["F", "1a", 0.6481, 0.2365, 0.8367], ["F", "1a", 0.6731, 0.2127, 0.4256], ["F", "1a", 0.7763, 0.2222, 0.1374], ["F", "1a", 0.801, 0.7342, 0.6811], ["F", "1a", 0.8101, 0.7375, 0.079]], "relaxed_in": "r²SCAN+U (U = 1 eV on V)", "starting_structure": "a calculated one from the Materials Project"}, "ground_state": {"method": "r²SCAN+U", "program": "dft", "energy_above_hull_meV_per_atom": 1, "band_gap_eV": 1.36, "magnetic_order": "ferromagnetic", "kind_of_order_is_decided_in_this_method": false}, "notes_on_the_results": {"notes": ["With 2% less and more volume (steps of 0.02 in ln V), and the shape and atoms relaxed, in the same magnetic order, the pressure changes by +0.47 and −0.42 GPa, which is a bulk modulus of 22.1 GPa. Each 1% of volume changes a by 0.52%, b by 0.18% and c by 0.50%, and the angles too.", "The r²SCAN+U gap changes by −17 meV when squeezed and by +19 meV when stretched, so dE/d ln V is 0.92 eV and dE/dP is −41.5 meV per GPa.", "The least direct gap changes by −28 meV when squeezed and by +30 meV when stretched, so its dE/d ln V is 1.46 eV and its dE/dP is −66.1 meV per GPa.", "The integral of the spin density's size, which is 0.40 μB per atom, changes by −0.06% when squeezed and by +0.06% when stretched, so d ln m/d ln V is 0.03. The net moment doesn't change.", "A slope of under 1 eV in the volume is within the method's error, so even its sign is unsure.", "The remaining notes are on the crystal's structure and ground state.", "The magnetic order is undecided, since the lowest states are too close to rank with confidence."]}, "run_times": {"this_property": ["r²SCAN+U relaxation in a fixed cell, 9 runs (16 atoms, 196 k-points, spin-polarised): from 54 s (4 steps) to 5.5 min (6 steps) on 16 vCPUs, summing to 27 min.", "r²SCAN+U single point with band energies, 3 runs (16 atoms, 196 k-points, bands at 92 k-points, spin-polarised): 27 to 95 s each on 16 vCPUs, summing to 3.3 min.", "Together these used 8.1 vCPU-hours."]}}